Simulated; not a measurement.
{"formula": "Cs2Al2O(AsO4)2", "space_group": "P-1", "property": "Seebeck coefficient against doping and temperature", "of": {"carriers": "electrons"}, "method": {"name": "Boltzmann equation at a constant relaxation time, on HSE06's bands with spin–orbit coupling, as our own script fitted them to its levels and r²SCAN's", "program": "The DFT code and BoltzTraP2 26.3.1", "known_error": "In our only tests with gaps over 1 eV in r²SCAN, on three oxides and TiCoSb, whose gaps reach 2.2 eV, it fell short of all 14 measured coefficients, typically by a third."}, "notes": ["BoltzTraP2 interpolated the bands from 181 k-points that symmetry leaves distinct, and misses further points near the edges by about 2 meV.", "Each mass is that of one parabolic band with as many electrons and the same conductivity or Seebeck coefficient.", "The values without an axis are for grains of all orientations side by side. In so low a symmetry the axes are the conductivity's principal ones, which are found anew at each doping and temperature.", "While one sign of carrier conducts, the coefficient depends on how the relaxation time changes with energy, and not on its length. The second set of values has scattering in proportion to the density of states, which in doped crystals missed measurements by more, nearly always falling short, and sometimes had the wrong sign.", "The highest power factor is sought among the dopings of 10¹⁷ to 10²¹ per cm³ that give the coefficient the carriers' own sign, and leave the Fermi level within 0.5 eV of the gap.", "Doping only moves the Fermi level in the static crystal's bands, which is crude at 10²¹ per cm³. Phonon drag and polarons are left out, and whether the crystal can be so doped or so heated isn't calculated.", "The remaining notes are on the crystal's structure and ground state.", "The gap in r²SCAN is typically 20 to 30% too narrow, by our tests."], "caution": "Some of these results are doubtful; see the notes after them.", "structure": {"cell": {"a": 5.028, "b": 7.25, "c": 8.212, "alpha": 95.26, "beta": 107.07, "gamma": 108.25}, "sites": [["Cs", "2i", 0.2141, 0.801, 0.6538], ["Al", "2i", 0.1659, 0.2329, 0.9751], ["As", "2i", 0.375, 0.6481, 0.2253], ["O", "1a", 0, 0, 0], ["O", "2i", 0.0431, 0.6805, 0.1926], ["O", "2i", 0.2887, 0.3984, 0.1777], ["O", "2i", 0.4017, 0.2492, 0.5745], ["O", "2i", 0.5075, 0.7516, 0.0736]], "relaxed_in": "r²SCAN", "starting_structure": "a calculated one from the Materials Cloud three-dimensional crystals database, as copied in the data set Massive Atomic Diversity"}, "values": {"net_doping_per_cm3": [1e+18, 1e+19, 1e+20, 1e+21], "seebeck_coefficient_microvolt_per_K": {"300 K": [-395, -205, -64, null], "600 K": [-485, -290, -118, null], "900 K": [-539, -342, -159, null]}, "seebeck_coefficient_with_scattering_by_density_of_states_microvolt_per_K": {"300 K": [-345, -162, -41, null], "600 K": [-436, -243, -82, null], "900 K": [-488, -292, -116, null]}, "seebeck_coefficient_by_axis_microvolt_per_K": {"best conducting": {"300 K": [-395, -205, -64, null], "600 K": [-485, -290, -118, null], "900 K": [-539, -342, -159, null]}, "second": {"300 K": [-395, -205, -64, null], "600 K": [-485, -290, -118, null], "900 K": [-539, -342, -160, null]}, "third": {"300 K": [-395, -205, -64, null], "600 K": [-485, -290, -118, null], "900 K": [-538, -342, -159, null]}}, "conductivity_over_relaxation_time_1e18_per_ohm_m_s": {"300 K": [0.06, 0.59, 5.7, null], "600 K": [0.058, 0.58, 5.6, null], "900 K": [0.056, 0.56, 5.4, null]}, "conductivity_over_relaxation_time_by_axis_1e18_per_ohm_m_s": {"best conducting": {"300 K": [0.062, 0.62, 5.9, null], "600 K": [0.06, 0.6, 5.8, null], "900 K": [0.058, 0.58, 5.7, null]}, "second": {"300 K": [0.06, 0.6, 5.7, null], "600 K": [0.059, 0.58, 5.6, null], "900 K": [0.057, 0.57, 5.5, null]}, "third": {"300 K": [0.056, 0.56, 5.3, null], "600 K": [0.055, 0.54, 5.2, null], "900 K": [0.053, 0.53, 5.1, null]}}, "fermi_level_above_the_conduction_band_bottom_eV": {"300 K": [-0.05, 0.02, 0.16, null], "600 K": [-0.16, -0.04, 0.15, null], "900 K": [-0.29, -0.11, 0.12, null]}, "conductivity_mass_in_electron_masses": {"300 K": [0.47, 0.48, 0.5, null], "600 K": [0.49, 0.49, 0.51, null], "900 K": [0.5, 0.5, 0.52, null]}, "seebeck_mass_in_electron_masses": {"300 K": [0.46, 0.47, 0.47, null], "600 K": [0.47, 0.47, 0.48, null], "900 K": [0.47, 0.47, 0.48, null]}, "highest_power_factor_over_relaxation_time_1e10_W_per_m_K2_s": {"300 K": 2.8, "600 K": 7.8, "900 K": 14}, "doping_at_that_power_factor_per_cm3": {"300 K": 3e+19, "600 K": 8e+19, "900 K": 1e+20}, "seebeck_coefficient_at_that_power_factor_microvolt_per_K": {"300 K": -131, "600 K": -135, "900 K": -138}, "gap_of_these_bands_eV": 5.93}, "ground_state": {"method": "r²SCAN", "program": "dft", "energy_above_hull_meV_per_atom": 0, "magnetic_order": "none"}, "notes_on_the_results": {"notes": ["The bands are r²SCAN's, corrected by a fit to HSE06's own levels at 40 k-points. Near the edges the fit misses a point that is left out of it by about 2 meV, on average.", "The bands have a gap of 5.93 eV, against a gap of 4.80 eV in r²SCAN with spin–orbit coupling.", "Within 0.3 eV of their bottom, the conduction bands have minima at Γ (one valley).", "A null Seebeck coefficient at one doping is where the Fermi level would lie over 0.5 eV beyond the gap, which wasn't calculated."]}, "run_times": {"this_property": ["r²SCAN+SOC single point with band energies, 5 runs (15 atoms, 45 k-points): from 14 s (bands at 10 k-points) to 38 s (bands at 93 k-points) on 16 vCPUs (AMD EPYC), summing to 2.1 min.", "Gaussian-process model of a hybrid's correction to the bands, 3 runs: 1 to 2 s each on 4 vCPUs (AMD EPYC), summing to 5 s.", "HSE06+SOC single point with band energies, 2 runs (15 atoms, 18 k-points, light settings): 87 s (bands at 12 k-points) and 95 s (bands at 18 k-points) on 16 vCPUs (AMD EPYC).", "BoltzTraP2, band interpolation and Boltzmann transport (15 atoms, 10 bands, 181 irreducible k-points): 7 s on 4 vCPUs (AMD EPYC).", "BoltzTraP2, band interpolation and search for valleys (15 atoms, 10 bands, 181 irreducible k-points): 4 s on 4 vCPUs (AMD EPYC).", "Together these used 83 vCPU-minutes."]}}